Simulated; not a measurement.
{"formula": "AgZnF5", "space_group": "P-1", "property": "dielectric response", "method": {"name": "r²SCAN perturbation theory, at 0 K", "program": "dft", "known_error": "In our tests against measurements, in r²SCAN, electronic permittivities over 5, in transition metals' compounds, were typically 16% too high (12 crystals), and static ones under 20 in those compounds were 13% off (10, mostly measured at room temperature)."}, "notes": ["In our tests on crystals that have gaps under 1.5 eV and no Pb or Bi, the electronic permittivity was up to 40% off.", "The indices and the reflectance, at normal incidence, hold well below the gap and above the vibrations, and the polarisability is by Clausius and Mossotti's relation. A single permittivity is a mean over directions, and the single index and the reflectance follow from the mean electronic permittivity. The principal indices are listed lowest first, and the birefringence is their spread.", "Tensors have x along a and y in the plane of a and b, and a Born tensor is that of the atom at its site's listed position, with a row for each direction of the field. An element's sites are numbered in the structure's order.", "The listed frequencies are harmonic, at Γ and transverse, with each degenerate set given once. Stability away from Γ wasn't calculated."], "caution": "Some of these results are doubtful; see the notes after them.", "structure": {"cell": {"a": 4.938, "b": 5.508, "c": 7.751, "alpha": 106.12, "beta": 96.92, "gamma": 106.18}, "sites": [["Ag", "1a", 0, 0, 0], ["Ag", "1g", 0, 0.5, 0.5], ["Zn", "2i", 0.4619, 0.2866, 0.7805], ["F", "2i", 0.1411, 0.9766, 0.7017], ["F", "2i", 0.2227, 0.5086, 0.7252], ["F", "2i", 0.307, 0.9038, 0.1156], ["F", "2i", 0.2788, 0.3635, 0.0364], ["F", "2i", 0.3525, 0.6646, 0.4246]], "relaxed_in": "r²SCAN", "starting_structure": "a calculated one from the Materials Project"}, "values": {"static_permittivity": 9.73, "electronic_permittivity": 5.92, "ionic_permittivity": 3.8, "refractive_index": 2.43, "principal_refractive_indices": [1.897, 2.52, 2.795], "birefringence": 0.898, "reflectance_below_the_gap": 0.174, "electronic_polarisability_Å3_per_formula_unit": 14.1, "static_permittivity_tensor": [[11.2, -0.48, 0.57], [-0.48, 8.81, -2.0], [0.57, -2.0, 9.15]], "electronic_permittivity_tensor": [[6.55, -0.01, 1.76], [-0.01, 6.32, -0.82], [1.76, -0.82, 4.89]], "born_charges_e": [{"site": "Ag1", "mean": 2.48, "tensor": [[2.75, 0.4, -0.35], [-0.38, 2.87, -0.55], [0.57, 0.09, 1.83]]}, {"site": "Ag2", "mean": 2.44, "tensor": [[2.51, 0.56, 1.54], [0.54, 1.89, -0.49], [-0.18, -0.37, 2.93]]}, {"site": "Zn", "mean": 2.49, "tensor": [[2.74, -0.14, -0.23], [0.09, 2.44, -0.29], [0.23, -0.39, 2.29]]}, {"site": "F1", "mean": -1.24, "tensor": [[-1.41, -0.6, 0], [-0.18, -1.18, -0.14], [-0.13, -0.07, -1.13]]}, {"site": "F2", "mean": -1.05, "tensor": [[-1.17, 0.59, -0.99], [0.43, -0.63, 0.48], [-0.66, 0.43, -1.34]]}, {"site": "F3", "mean": -0.69, "tensor": [[-0.96, 0.25, -0.18], [0.7, -0.58, 0.36], [-0.31, 0.14, -0.54]]}, {"site": "F4", "mean": -1.12, "tensor": [[-0.79, -0.18, 0.58], [-0.66, -1.68, -0.04], [-0.01, -0.35, -0.91]]}, {"site": "F5", "mean": -0.85, "tensor": [[-1.04, -0.39, 0.21], [-0.47, -0.75, 0.15], [0.68, 0.37, -0.75]]}], "infrared_active_frequencies_cm-1": [74, 87, 114, 132, 152, 173, 181, 193, 193, 201, 208, 241, 246, 287, 291, 317, 468, 491, 540, 574, 590], "permittivity_that_each_adds": [0.23, 0.28, 0.15, 0.12, 0.32, 0.37, 0.49, 0.46, 0.18, 0.25, 0.07, 0.03, 0.02, 0.06, 0.06, 0.04, 0.04, 0.25, 0.11, 0.15, 0.11], "other_optical_frequencies_cm-1": [67, 94, 108, 120, 134, 141, 162, 202, 206, 232, 244, 260, 272, 405, 435, 474, 483, 527], "highest_polar_longitudinal_frequency_cm-1": 611}, "ground_state": {"method": "r²SCAN", "program": "dft", "energy_above_hull_meV_per_atom": 67, "magnetic_order": "none"}, "notes_on_the_results": {"notes": ["The k-mesh may be coarse for the vibrations. It wasn't refined further, since a small error in their forces would change the static permittivity by under 4%.", "The least direct gap is only 0.52 eV in r²SCAN, whose gaps are usually too narrow, so the electronic permittivity and the figures that grow with it may be too large. In our tests r²SCAN's ε∞ was 7% above measurement in GaAs, but 29% in Cu₂O, whose band edge has d states.", "Of the 3.80 that the ions add to the mean permittivity, 0.49 comes from the vibration at 181 cm⁻¹ (kinetic energy 48% F, 41% Zn and 12% Ag), 0.46 from that at 193 cm⁻¹ (40% F, 37% Zn and 23% Ag) and 0.37 from that at 173 cm⁻¹ (67% F, 22% Ag and 11% Zn). The lowest vibration that adds 0.1 or more is at 74 cm⁻¹ (51% F and 44% Ag), and adds 0.23. The polar vibrations' mean frequency, weighted by what each adds and taken over inverse squares, is 149 cm⁻¹.", "The lowest optical vibration's kinetic energy is 95% F, and the highest one's 79% F and 21% Ag.", "The structure's symmetry forbids piezoelectricity.", "The remaining notes are on the crystal's structure and ground state.", "The crystal's relaxation moved far from the starting structure.", "In r²SCAN, a gap as narrow as this crystal's is often half the real one, or less."]}, "run_times": {"this_property": ["r²SCAN DFPT Γ-point phonons, permittivity and Born charges with their ground state (14 atoms, 216 k-points, further k-points of its own for the field's response): 4.9 min on 16 vCPUs (Intel Xeon)."]}}